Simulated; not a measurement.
{"formula": "Ba2ZnB2S6", "space_group": "C2/m", "property": "refractive index and optical absorption", "method": {"name": "r²SCAN by independent particles, moved to HSE06's gap, without excitons, local fields, phonons or spin–orbit coupling", "program": "dft", "known_error": "In our tests on 54 crystals with direct gaps over 1.2 eV, it missed the refractive index measured below the gap by 3% on average, while Abbe numbers were about a quarter too high, and absorption near the edge was often only half the measured."}, "notes": ["Local fields, which are strong in a molecule or a molecular ion, would lower the index most along its bonds, and can halve the birefringence.", "The onsets share the error of HSE06's gap. In our tests on 150 semiconductors to which it gave 1 to 4 eV, HSE06 missed the measured gap by 0.3 eV on average, and was up to about 1 eV too narrow in ionic ones.", "Coordinates of k are in the reciprocal axes of the conventional cell.", "The remaining notes are on the crystal's structure and ground state.", "The gap in r²SCAN is typically 20 to 30% too narrow, by our tests."], "caution": "Some of these results are doubtful; see the notes after them.", "values": {"refractive_index_at_long_wavelengths": 2.26, "electronic_permittivity": 5.1, "refractive_index_at_589_nm": 2.38, "refractive_index_at_589_nm_by_polarisation": {"at 14° from c": 2.14, "at 12° from a": 2.47, "along b": 2.52}, "birefringence_at_long_wavelengths": 0.295, "birefringence_at_589_nm": 0.375, "abbe_number": null, "onset_of_direct_absorption_at_1_per_μm_eV": 2.61, "onset_above_band_gap_eV": 0.55, "onset_of_direct_absorption_at_10_per_μm_eV": 3.63, "direct_absorption_at_589_nm_per_μm": 0.0057, "efficiency_of_an_ideal_solar_cell_0.5_μm_thick_by_direct_absorption_percent": 8.3}, "structure": {"cell": {"a": 11.6, "b": 6.363, "c": 7.447, "beta": 115.45}, "sites": [["Ba", "4i", 0.1999, 0, 0.7003], ["Zn", "2a", 0, 0, 0], ["B", "4i", 0.4537, 0, 0.2274], ["S", "4i", 0.2869, 0, 0.171], ["S", "8j", 0.0444, 0.2536, 0.2702]], "relaxed_in": "r²SCAN", "starting_structure": "a calculated one from the Alexandria database"}, "ground_state": {"method": "r²SCAN", "program": "dft", "energy_above_hull_meV_per_atom": 91, "magnetic_order": "none"}, "notes_on_the_results": {"notes": ["Every transition is moved up by 0.63 eV, which makes the least direct gap 2.10 eV, as in HSE06. The band gap in HSE06 is 2.06 eV, and without phonons nothing is absorbed between the two.", "The transition across r²SCAN's least direct gap, at a point near k = (0.12, 0, −0.18), is forbidden or nearly so: its Kane energy 2|p|²/m is under 0.01 eV. The first transition at that point whose mean Kane energy is 1 eV or more lies 2.37 eV higher.", "Direct absorption that is under 1 per μm, but can still matter in a thick piece, begins at the least direct gap of 2.10 eV.", "Some polarisation reaches 1 per μm at 2.47 eV, and at 3.08 eV all of them do, a spread of 0.62 eV. The first polarisation lies along b and the last at 11° from c, 90° apart.", "Up to 9 eV, the mean ε₂, smoothed by 0.1 eV, has a peak of 6.9 at 7.0 eV.", "Light of 589 nm lies above the direct gap, so the index there is the real part of a complex one, which we haven't tested and which can change fast with the wavelength. The mean index rises by 0.1233 from 656 to 486 nm, for an Abbe number of 11.2, which doesn't count, since the crystal absorbs at or near those wavelengths.", "Sunlight (AM1.5G) offers 13.3 mA/cm² above the band gap of 2.06 eV, of which a film 500 nm thick on a mirror, with no reflection at its front, absorbs 5.2. With only the radiative loss of a perfect absorber with that gap, a film's efficiency would be 8.3%."]}, "run_times": {"this_property": ["HSE06 single point with band energies (11 atoms, 60 k-points, bands at 4 k-points): 13 s on 16 vCPUs (AMD EPYC).", "r²SCAN single point with independent-particle optics (11 atoms, 72 k-points, 36-point k-mesh for the optics, 94 bands, k·p interpolation between the k-points): 32 s on 4 vCPUs (AMD EPYC).", "r²SCAN single point with independent-particle optics (11 atoms, 72 k-points, 1 k-point for the optics, 27 empty bands): 14 s on 4 vCPUs (AMD EPYC).", "Together these used 6.5 vCPU-minutes."]}}